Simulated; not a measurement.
{"formula": "BaSrPd2Tl4", "space_group": "Amm2", "property": "relaxed structure and formation energy", "method": {"name": "r²SCAN", "program": "our DFT code", "known_error": "On alloys and other crystals with few anions or none in our tests, it missed measured formation enthalpies by 0.05 eV per atom and volumes by 1.5% on average. Its competing phases and elements may have used any of our builds. Put on one zero, their energies agreed within 0.13 meV per atom in nine of ten, but about one magnetic run in fifty ended in another state."}, "notes": ["A learned potential took the relaxation's first steps, and DFT finished it. No distortion of lower symmetry was looked for, except any that an order of spins or orbitals brings, so the crystal may be unstable against one.", "The values with spin–orbit coupling rest on a further run, with no atom moved. All the others leave it out. In our tests on six compounds, our DFT code and VASP differed by 0.01 eV per atom on average in the coupling's effect on the formation energy.", "The hull is built from a list of measured and predicted phases of these elements, in the same method. Most of those were relaxed by a learned potential and then loosely by DFT, which in a few left the potential's cell as it was.", "In our tests the cohesive energies of 22 transition metals missed by 0.4 eV per atom on average, and a compound carries its elements' errors in proportion.", "Without spin–orbit coupling, which lowers free atoms of Tl, Pb, Bi and Po, the cohesive energy is too high.", "The states at the Fermi level are averaged over about 0.1 eV.", "A label such as Pd1 counts that element's sites, in the structure's order.", "Our list of phases has no other structure of this formula, so none was compared."], "structure": {"cell": {"a": 8.3, "b": 4.586, "c": 11.282}, "sites": [["Ba", "2a", 0, 0, 0], ["Sr", "2b", 0.5, 0, 0.1225], ["Pd", "2a", 0, 0, 0.2796], ["Pd", "2b", 0.5, 0, 0.8418], ["Tl", "4c", 0.2023, 0, 0.7119], ["Tl", "4c", 0.3069, 0, 0.4094]], "relaxed_in": "r²SCAN", "before_relaxation": {"source": "a calculated one from the Open Quantum Materials Database", "space_group": "Amm2", "cell": {"a": 8.457, "b": 4.602, "c": 11.201}, "sites": [["Ba", "2a", 0, 0, 0], ["Sr", "2b", 0.5, 0, 0.13], ["Pd", "2a", 0, 0, 0.283], ["Pd", "2b", 0.5, 0, 0.846], ["Tl", "4c", 0.2024, 0, 0.7125], ["Tl", "4c", 0.3066, 0, 0.4159]]}}, "values": {"formation_energy_eV_per_atom": -0.497, "energy_above_hull_meV_per_atom": 3, "cohesive_energy_eV_per_atom": 3.04, "band_gap_eV": 0.0, "states_at_fermi_level_per_eV_per_atom": 0.48, "unenhanced_sommerfeld_coefficient_mJ_per_K2_per_mol_of_atoms": 1.12, "density_g_per_cm3": 9.71, "volume_Å3_per_atom": 26.84, "magnetic_order": "none", "formation_energy_with_spin_orbit_eV_per_atom": -0.526, "band_gap_with_spin_orbit_eV": 0.0, "states_at_fermi_level_with_spin_orbit_per_eV_per_atom": 0.45, "dimensions_of_bonding": 3, "is_polar": true, "nearest_neighbours_Å": {"Pd–Tl": 2.87, "Ba–Pd": 3.15, "Sr–Pd": 3.17}, "neighbours": {"Ba": "3 Pd (1 at 3.15 and 2 at 3.38 Å) and 10 Tl (4 at 3.58, 2 at 3.66 and 4 at 3.71 Å)", "Sr": "3 Pd (1 at 3.17 and 2 at 3.37 Å) and 10 Tl (4 at 3.52, 2 at 3.61 and 4 at 3.69 Å)", "Pd1": "6 Tl at 2.94 Å and 3 Ba (1 at 3.15 and 2 at 3.38 Å)", "Pd2": "6 Tl (2 at 2.87 and 4 at 2.90 Å) and 3 Sr (1 at 3.17 and 2 at 3.37 Å)", "Tl1": "3 Pd (1 at 2.87 and 2 at 2.94 Å), 4 Tl (2 at 3.31, 1 at 3.36 and 1 at 3.52 Å), 2 Sr at 3.52 Å and 3 Ba (1 at 3.66 and 2 at 3.71 Å)", "Tl2": "3 Pd (2 at 2.90 and 1 at 2.94 Å), 4 Tl (1 at 3.21, 2 at 3.31 and 1 at 3.52 Å), 2 Ba at 3.58 Å and 3 Sr (1 at 3.61 and 2 at 3.69 Å)"}, "lowest_mixture_of_other_formulas": [{"formula": "BaPdTl2", "space_group": "Cmcm", "share_of_atoms": 0.5, "formation_energy_eV_per_atom": -0.509, "structure_is_by_analogy": true}, {"formula": "SrPdTl2", "space_group": "Cmcm", "share_of_atoms": 0.5, "formation_energy_eV_per_atom": -0.492, "structure_is_from": "the Materials Project"}], "energy_above_that_mixture_meV_per_atom": 3}, "notes_on_the_results": {"notes": ["The formation energy is relative to bcc Ba, fcc Sr (ferromagnetic in r²SCAN, unlike the real metal; the moments lower that metal by about 8 meV per Sr atom), fcc Pd (ferromagnetic in r²SCAN, unlike the real metal; the moments lower that metal by about 10 meV per Pd atom) and hcp Tl.", "No moments survive from a start with parallel spins."]}, "run_times": {"relaxation_and_ground_state": ["The learned potential PET-MAD, first guess at the structure, which DFT may not use (8 atoms): 15 s on 4 vCPUs (Intel Xeon).", "Our DFT code, r²SCAN single point, 4 runs (8 atoms): from 13 s (192 k-points, light settings) to 38 s (480 k-points) on 4 vCPUs (Intel Xeon), summing to 93 s.", "Our DFT code, r²SCAN relaxation, 2 runs (8 atoms, 7 steps): 20 s (240 k-points) and 27 s (480 k-points) on 16 vCPUs (Intel Xeon).", "Our DFT code, r²SCAN single point with band energies (8 atoms, 240 k-points, bands at 172 k-points): 26 s on 16 vCPUs (Intel Xeon).", "Our DFT code, r²SCAN single point with density of states (8 atoms, 96 k-points, 768-point k-mesh for the density of states): 14 s on 16 vCPUs (Intel Xeon).", "Our DFT code, r²SCAN+SOC single point with density of states (8 atoms, 96 k-points, 768-point k-mesh for the density of states): 57 s on 16 vCPUs (Intel Xeon).", "Together these used 46 vCPU-minutes."]}}